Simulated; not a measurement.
{"formula": "Mo2BC", "space_group": "Cmcm", "property": "relaxed structure and ground state", "method": {"name": "AM05", "program": "VASP 6.6.1", "in_general": "The crystal is relaxed with density functional theory in VASP, a plane-wave PAW code, using AM05, a GGA functional, with spin. DFT starts from a learned potential's guess (PET-MAD or PET-OMat) where that lies near the starting structure, and from the starting structure too where the guess goes far. A few collinear magnetic orders are tried wherever a moment survives, and the relaxation keeps the starting symmetry unless such an order lowers it. All this is at 0 K, for perfectly ordered crystals, without zero-point energy, spin–orbit coupling, a Hubbard U or long-range dispersion forces. VASP gives the energies, forces and stresses, and our own optimiser moves the atoms and the cell, with the stress corrected for the finite cutoff."}, "structure": {"cell": {"a": 3.071, "b": 17.31, "c": 3.047}, "sites": [["Mo", "4c", 0, 0.072, 0.25], ["Mo", "4c", 0, 0.3147, 0.25], ["B", "4c", 0, 0.4715, 0.25], ["C", "4c", 0, 0.1915, 0.25]], "relaxed_in": "AM05", "starting_structure": "a calculated one from the Materials Project", "before_relaxation": {"space_group": "Cmcm", "cell": {"a": 3.115, "b": 17.541, "c": 3.077}, "sites": [["Mo", "4c", 0, 0.0719, 0.25], ["Mo", "4c", 0, 0.3145, 0.25], ["B", "4c", 0, 0.4721, 0.25], ["C", "4c", 0, 0.1912, 0.25]]}}, "values": {"volume_Å3_per_atom": 10.12, "density_g_per_cm3": 8.81, "band_gap_eV": 0.0, "magnetic_order": "none"}, "notes_on_the_results": {"notes": ["Relaxed Mo₂BC: space group Cmcm, 8 atoms in the primitive cell, 10.12 Å³ per atom, 8.81 g/cm³", "Neighbours: Mo1 has 1 C at 2.07 Å, 6 B (4 at 2.29 and 2 at 2.32 Å) and 10 Mo (6 at 2.92, 2 at 3.05 and 2 at 3.07 Å). Mo2 has 5 C (1 at 2.13 and 4 at 2.17 Å), 1 B at 2.71 Å and 12 Mo at 2.92 to 3.11 Å [MoC₅B octahedron, uneven bonds]. B has 2 B at 1.82 Å (114° apart) and 7 Mo (4 at 2.29, 2 at 2.32 and 1 at 2.71 Å). C has 6 Mo (1 at 2.07, 1 at 2.13 and 4 at 2.17 Å).", "Elemental C couldn't be calculated in AM05, so there is no formation energy.", "Magnetism: no moments. No lower state came from starting with parallel spins.", "Band gap (AM05): none, so it is a metal. The density of states at the Fermi level, averaged over about 0.1 eV, is 0.35 per eV per atom."]}, "run_times": {"this_calculation": ["VASP, AM05 single point, 4 runs (8 atoms): from 26 s (60 k-points, spin-polarised, light settings) to 72 s (640 k-points) on 16 vCPUs, summing to 2.9 min.", "The learned potential PET-OMat, finite-difference Hessian to precondition DFT's relaxation, 2 runs (8 atoms): 7 to 8 s each on 4 vCPUs.", "VASP, AM05 relaxation, 2 runs (8 atoms): 1.9 min (640 k-points, 3 steps) and 2.2 min (240 k-points, 5 steps) on 16 vCPUs (AMD EPYC).", "VASP, AM05 single point with band energies (8 atoms, 640 k-points, bands at 264 k-points): 90 s on 16 vCPUs (AMD EPYC).", "Together these used 2.3 vCPU-hours."]}}